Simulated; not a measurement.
{"formula": "AgInS2", "space_group": "R-3m", "property": "point defect", "of": {"defect": "Ag vacancy"}, "method": {"name": "r²SCAN supercell at one k-point, searched from several starting structures in PBEsol, corrected for its size, and set against HSE06's band edges", "program": "VASP 6.6.1, with our DFT code for the band edges and the permittivity, and pydefect 0.10.1 for the correction", "known_error": "This sort of defect wasn't checked systematically, but donors' levels deeper than 0.1 eV were 0.4 eV from measured ones on average, and anion vacancies' 0.6 eV; formation energies were 0.5 eV off for Schottky and Frenkel pairs, nearly all in halides, and a like calculation of neutral oxygen vacancies was 0.8 eV off."}, "notes": ["Charges from +1 to −1 were calculated, in a supercell of 48 atoms whose images lie 10.2 Å apart. There, at one mean-value k-point, away from Γ, VASP relaxed eight defect structures with PBEsol, and then, with r²SCAN, the best at each charge that the defect held. A relaxation stops, often at its first step in the second functional, once it is predicted to gain under 4 meV more in the first or 8 meV in the second, and that gain is counted. One that runs out of steps may have up to 50 meV left. The size correction (after Kumagai and Oba) uses a static permittivity of 17 to 28 by axis. Across a direct gap of only 0.43 eV that permittivity may be too large, and so the correction too small.", "The remaining notes are on the crystal's structure and ground state.", "The measured crystal that matches it was made under high pressure, and may be only metastable at normal pressure.", "A real form can lie above another if it is made at high pressure or temperature. DFT can also misrank two forms, as r²SCAN puts rutile above anatase, and hcp Co above bcc.", "r²SCAN puts Cu's and Ag's filled d levels too high, so such a compound's gap is typically 0.6 to 1.1 eV too narrow, and can close."], "structure": {"cell": {"a": 3.787, "c": 19.266}, "sites": [["Ag", "3a", 0, 0, 0], ["In", "3b", 0, 0, 0.5], ["S", "6c", 0, 0, 0.2442]], "relaxed_in": "r²SCAN", "starting_structure": "a calculated one from the Materials Project"}, "values": {"host_band_gap_eV": 0.91, "stable_charges": [0, -1], "transition_levels": [{"charges": "0/-1", "above_valence_band_eV": 0.02, "below_conduction_band_eV": 0.89, "kind": "shallow acceptor"}], "formation_energy_with_fermi_level_at_valence_band_top_eV": {"+1": 1.05, "0": 0.69, "-1": 0.72}, "formation_energy_with_fermi_level_in_mid_gap_eV": 0.26, "growth_for_these_energies": {"favours_the_defect": "most", "chemical_potentials_from_elements_at_0_K_eV": {"Ag": -0.17}, "in_equilibrium_with": ["the phases into which the crystal would decompose, in its place", "solid AgIn₅S₈ from the Materials Project", "solid AgS₂ (structure by analogy)"]}, "opposite_growth": {"chemical_potentials_from_elements_at_0_K_eV": {"Ag": 0.0}, "in_equilibrium_with": ["the phases into which the crystal would decompose, in its place", "elemental Ag"], "adds_to_formation_energy_eV": 0.17}}, "ground_state": {"method": "r²SCAN", "program": "our DFT code", "energy_above_hull_meV_per_atom": 44, "magnetic_order": "none"}, "notes_on_the_results": {"notes": ["Aligned by the mean electrostatic potential, HSE06's valence-band top lies 0.45 eV below r²SCAN's, and its conduction-band bottom 0.07 eV above r²SCAN's, whose gap is 0.38 eV with the supercell's settings. Unless it is said below, a deep level stays put while those edges move, so its depth changes by that edge's shift.", "The level (0/−1) is shallow: no deeper state of its hole was found by a search that began in PBEsol, and a hydrogen-like model with a calculated band mass of 0.92 free-electron masses binds it by roughly 0.022 eV. No positive state was found to be stable in the gap (though the crossing (+1/−1) lies only 0.17 eV inside the valence band).", "At a charge of −1, its 6 nearest S (at first 2.78 Å away) move about 0.05 Å outwards.", "At a charge of +1 it or the atoms near it can rearrange, but the best such structure that was found misses being stable by 0.36 eV where it comes nearest: its 6 nearest S (at first 2.78 Å away) move by up to 0.3 Å outwards and 0.8 Å inwards.", "These energies put the crystal 13 meV per atom above its competing phases of other formulas, which is within the functional's error, so it is taken as level with them, which narrows the chemical potentials' range or fixes them.", "With the Fermi level less than 0.19 eV below the conduction-band bottom its energy is below zero, so it would form until it had pushed the Fermi level back.", "The remaining notes are on the crystal's structure and ground state.", "The crystal lies 44 meV per atom above another structure of this formula, a measured one (COD 1509402) in space group I-42d."]}, "run_times": {"this_property": ["Our DFT code, r²SCAN single point (4 atoms, 108 k-points): 2 s on 4 vCPUs (AMD EPYC).", "Our DFT code, HSE06 single point with band energies (4 atoms, 196 k-points, bands at 2 k-points): 20 s on 16 vCPUs (AMD EPYC).", "Our DFT code, HSE06 single point (4 atoms, 196 k-points): 10 s on 16 vCPUs (AMD EPYC).", "Our DFT code, r²SCAN single point with band energies (4 atoms, 256 k-points, bands at 4 k-points): 3 s on 4 vCPUs (AMD EPYC).", "Our DFT code, r²SCAN DFPT Γ-point phonons, permittivity and Born charges with their ground state (4 atoms, 500 k-points, 2,916-point k-mesh for the density and further k-points of its own for the field's response): 32 s on 16 vCPUs (AMD EPYC).", "pydefect, finite-size charge corrections, 7 runs: 2 to 3 s each on 4 vCPUs, summing to 15 s.", "Its runs, timed or not, include those on the perfect crystal, and any on an element, but not those behind its hull of competing phases."]}}